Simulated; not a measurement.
{"formula": "La3Cu4In2", "space_group": "C2/m", "property": "relaxed structure and formation energy", "method": {"name": "r²SCAN", "program": "dft", "known_error": "On alloys and other crystals with few anions or none in our tests, it missed measured formation enthalpies by 0.05 eV per atom and volumes by 1.5% on average. Its competing phases and elements may have used any of our builds. Put on one zero, their energies agreed within 0.13 meV per atom in nine of ten, but about one magnetic run in fifty ended in another state."}, "notes": ["A learned potential took the relaxation's first steps, and DFT finished it. No distortion of lower symmetry was looked for, except any that an order of spins or orbitals brings, so the crystal may be unstable against one.", "The hull is built from a list of measured and predicted phases of these elements, in the same method. Most of those were relaxed by a learned potential and then loosely by DFT, which in a few left the potential's cell as it was.", "In our tests the cohesive energies of 22 transition metals missed by 0.4 eV per atom on average, and a compound carries its elements' errors in proportion.", "The states at the Fermi level are averaged over about 0.1 eV.", "A label such as La1 counts that element's sites, in the structure's order.", "The formation energy is relative to double hcp La, fcc Cu and tetragonal In.", "Our list of phases has no other structure of this formula, so none was compared."], "structure": {"cell": {"a": 10.389, "b": 4.444, "c": 8.993, "beta": 95.72}, "sites": [["La", "2a", 0, 0, 0], ["La", "4i", 0.3717, 0, 0.6216], ["Cu", "4i", 0.0737, 0, 0.6237], ["Cu", "4i", 0.2771, 0, 0.9315], ["In", "4i", 0.3223, 0, 0.2253]], "relaxed_in": "r²SCAN", "before_relaxation": {"source": "a calculated one from the Alexandria database", "space_group": "C2/m", "cell": {"a": 10.372, "b": 4.472, "c": 9.055, "beta": 94.82}, "sites": [["La", "2a", 0, 0, 0], ["La", "4i", 0.3718, 0, 0.6205], ["Cu", "4i", 0.0732, 0, 0.6228], ["Cu", "4i", 0.2813, 0, 0.9307], ["In", "4i", 0.3213, 0, 0.2264]]}}, "values": {"formation_energy_eV_per_atom": -0.326, "energy_above_hull_meV_per_atom": 50, "cohesive_energy_eV_per_atom": 3.9, "band_gap_eV": 0.0, "states_at_fermi_level_per_eV_per_atom": 0.65, "unenhanced_sommerfeld_coefficient_mJ_per_K2_per_mol_of_atoms": 1.53, "density_g_per_cm3": 7.24, "volume_Å3_per_atom": 22.95, "magnetic_order": "none", "dimensions_of_bonding": 3, "is_polar": false, "nearest_neighbours_Å": {"Cu–Cu": 2.57, "Cu–In": 2.64, "La–Cu": 3.0}, "neighbours": {"La1": "8 Cu (2 at 3.00, 4 at 3.22 and 2 at 3.54 Å) and 6 In (4 at 3.63 and 2 at 3.74 Å)", "La2": "6 Cu (3 at 3.05, 1 at 3.10 and 2 at 3.22 Å), 4 In (1 at 3.34, 2 at 3.38 and 1 at 3.55 Å) and 3 La (1 at 3.61 and 2 at 3.87 Å)", "Cu1": "2 Cu at 2.57 and 3.31 Å, 2 In at 2.77 Å and 6 La at 3.05 to 3.54 Å", "Cu2": "3 Cu (2 at 2.63 and 1 at 3.31 Å), 3 In (1 at 2.64 and 2 at 2.77 Å) and 4 La (1 at 3.00, 1 at 3.05 and 2 at 3.22 Å)", "In": "5 Cu (1 at 2.64 and 4 at 2.77 Å) and 7 La at 3.34 to 3.74 Å [distorted icosahedron]"}, "lowest_mixture_of_other_formulas": [{"formula": "LaCu5", "space_group": "P6/mmm", "share_of_atoms": 0.444, "formation_energy_eV_per_atom": -0.137, "structure_is_from": "the Materials Project"}, {"formula": "LaIn", "space_group": "I4/mmm", "share_of_atoms": 0.444, "formation_energy_eV_per_atom": -0.66, "structure_is_from": "our own calculations"}, {"formula": "LaCu2", "space_group": "P6/mmm", "share_of_atoms": 0.111, "formation_energy_eV_per_atom": -0.195, "structure_is_from": "the Materials Project"}], "energy_above_that_mixture_meV_per_atom": 50}, "notes_on_the_results": {"notes": ["No lower state came from starting with parallel or opposed spins."]}, "run_times": {"relaxation_and_ground_state": ["The learned potential PET-MAD, first guess at the structure, which DFT may not use (9 atoms): 13 s on 4 vCPUs (AMD EPYC).", "r²SCAN single point, 2 runs (9 atoms): 10 s (160 k-points, light settings) and 26 s (50 k-points, spin-polarised) on 4 vCPUs (AMD EPYC).", "r²SCAN single point, 9 runs: from 9 s (9 atoms, 160 k-points, spin-polarised, light settings) to 26 s (18 atoms, 80 k-points, spin-polarised, light settings) on 16 vCPUs (AMD EPYC), summing to 2.5 min.", "r²SCAN relaxation (9 atoms, 200 k-points, 6 steps): 15 s on 16 vCPUs (AMD EPYC).", "r²SCAN single point with band energies (9 atoms, 243 k-points, bands at 324 k-points): 17 s on 16 vCPUs (AMD EPYC).", "Together these used 52 vCPU-minutes."]}}